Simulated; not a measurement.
{"formula": "Au8In2Sn", "space_group": "Immm", "property": "band gap", "method": {"name": "HSE06, without phonons or spin–orbit coupling", "program": "dft", "known_error": "In our tests HSE06 closed several narrow gaps, of up to 0.3 eV, and an optical one of 0.75 eV. A zero can also be false where the real crystal has a lower symmetry."}, "values": {"band_gap_eV": 0.0, "band_gap_with_spin_orbit_eV": null}, "structure": {"cell": {"a": 4.083, "b": 8.842, "c": 11.917}, "sites": [["Au", "4g", 0, 0.2499, 0], ["Au", "4i", 0, 0, 0.174], ["Au", "8l", 0, 0.2367, 0.335], ["In", "4j", 0.5, 0, 0.3544], ["Sn", "2b", 0, 0.5, 0.5]], "relaxed_in": "r²SCAN", "starting_structure": "a calculated one from the Alexandria database"}, "ground_state": {"method": "r²SCAN", "program": "dft", "energy_above_hull_meV_per_atom": 36, "band_gap_eV": 0.0, "band_gap_with_spin_orbit_eV": 0.0, "magnetic_order": "none"}, "notes_on_the_results": {"notes": ["HSE06 with spin–orbit coupling wasn't run, since so plain a metal would have no gap with it either.", "The remaining notes are on the crystal's structure and ground state.", "The crystal's relaxation began in space group C2/m with 11 atoms in the primitive cell, and ended within 0.03 Å of the higher symmetry of space group Immm."]}, "run_times": {"this_property": ["HSE06 single point with band energies (11 atoms, 75 k-points, bands at 11 k-points): 32 s on 16 vCPUs (AMD EPYC)."]}}